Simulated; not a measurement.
{"formula": "La3Ir4Zn4", "space_group": "Immm", "property": "plasma frequency and Fermi velocity", "method": {"name": "r²SCAN", "program": "The DFT code and BoltzTraP2 26.3.1", "known_error": "In our tests on 28 metals, its plasma frequencies missed the measured ones by 13% in the median and were mostly too high, most of all in the magnets Fe and FeSn, at 1.7 and 2.6 times the measured."}, "notes": ["BoltzTraP2 interpolated the bands from 1151 irreducible k-points. The sums over the Fermi surface are at 300 K, without spin–orbit coupling. The plasma frequency is Drude's, unscreened. All electrons are taken to have one mean free path λ, which isn't calculated. Correlations that make electrons heavier are left out."], "values": {"plasma_frequency_eV": 3.12, "rms_fermi_velocity_1e5_m_per_s": 4.46, "resistivity_times_mean_free_path_1e-16_ohm_m2": 24.1, "lowest_plasma_frequency_eV": 2.41, "highest_plasma_frequency_eV": 3.58, "resistivity_times_mean_free_path_along_best_axis_1e-16_ohm_m2": 18.8, "resistivity_times_mean_free_path_along_worst_axis_1e-16_ohm_m2": 41.8}, "structure": {"cell": {"a": 4.222, "b": 7.222, "c": 14.228}, "sites": [["La", "2a", 0, 0, 0], ["La", "4j", 0.5, 0, 0.37], ["Ir", "4h", 0, 0.18, 0.5], ["Ir", "4i", 0, 0, 0.2174], ["Zn", "8l", 0, 0.3124, 0.3297]], "relaxed_in": "r²SCAN", "starting_structure": "a calculated one from the Alexandria database"}, "ground_state": {"method": "r²SCAN", "program": "dft", "energy_above_hull_meV_per_atom": 62, "magnetic_order": "none"}, "notes_on_the_results": {"notes": ["The plasma frequency is 3.58 eV along a, 3.27 along b and 2.41 along c, with a root mean square of 3.12. On their own k-mesh, these sums have 0.37 states per eV and atom at the Fermi level.", "The resistivity times λ is 18.8 × 10⁻¹⁶ Ω m² along a, 21.2 along b and 41.8 along c, with a harmonic mean of 24.1."]}, "run_times": {"this_property": ["r²SCAN single point with band energies, 7 runs (11 atoms, 192 k-points): from 11 s (bands at 77 k-points) to 50 s (bands at 1,151 k-points) on 16 vCPUs (AMD EPYC), summing to 2.9 min.", "BoltzTraP2, band interpolation and Boltzmann transport, 4 runs (11 atoms, 7 bands): from 3 s (77 irreducible k-points) to 9 s (1,151 irreducible k-points) on 4 vCPUs (AMD EPYC), summing to 19 s.", "Together these used 47 vCPU-minutes."]}}